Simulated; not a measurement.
{"property": "binding energies and charge levels of a defect pair", "host": "monoclinic HfO₂", "formula": "HfO2", "space_group": "P2_1/c", "defect": "Lu on a site of Hf next to an interstitial Li", "symbol": "Lu_Hf–Li_i", "method": "The defects' values and the gaps are calculated by DFT, and not measured. The main ones are the hybrid HSE06's, with PBE0's and r²SCAN's beside them where those were obtained. The program is the DFT code, a plane-wave PAW code, at 420 eV, with one mean-value k-point in each supercell. In every functional the cell is held at r²SCAN's lattice, and the host's sites and the distances between them are r²SCAN's. At each charge r²SCAN relaxed many starts in the small cell (sites, bonds made or broken, spins and random moves), and the best of those in the main cell. HSE06 then relaxed the best few at the charges that might be stable, with further starts where a carrier might settle on one atom. PBE0, whose gap is wider, relaxed HSE06's lowest states again. Charged cells have Kumagai and Oba's correction (Phys. Rev. B 89, 195205), by our own code, with the static permittivity. Band edges are the perfect crystal's in the same functional, a hybrid's from a coarse mesh plus r²SCAN's change to a fine one, and they aren't shifted to the measured gap. As a check of the size, r²SCAN's lowest structures were relaxed again in the large cell. There is no spin–orbit coupling, dispersion term or vibrational energy. Each run's spin is collinear and fixed. Open shells with no net spin were tried only on dangling bonds in a covalent crystal, or where some moments had turned over by themselves. Holes on separate anions were mostly tried only with parallel spins, so their net spin is undecided.", "known_error": "Against 60 measured levels of pairs, most of them in Si and none a deep one in an oxide, this method's HSE06 missed by 0.09 eV on average and by at most 0.42, so close levels or spins may be in the wrong order, and 14 of the 60 came out metastable or at or beyond a band's edge. Against 18 measured binding energies HSE06 missed by 0.21 eV on average and by at most 0.74, nearly always binding too strongly. Other functionals' values weren't checked against measurements. Levels in wide-gap oxides and nitrides are probably less sure, since they move with the share of exact exchange. The large cell moved about 95% of r²SCAN's levels and bindings by 0.09 eV or less, though it tends to move a layered host's further. Searching 61 defects again, with three times the random moves, found a lower state in HSE06 for 5 of them, by 0.2 to 0.5 eV, and at 7 of 183 stable charges.", "definitions": "The two parts are nearest neighbours of their kinds of site, and an interstitial lies beside its partner or on an atom beside it. A binding energy is the separate parts' energy less the pair's, so it's positive where they attract. At a fixed charge the parts share it in the cheapest way that their counted states allow, which may leave a hole (h⁺) or an electron (e⁻) to the crystal. At a given Fermi level each has its own stable charge, and electrons come and go at that level. A neutral defect is the lowest of its neutral state and its charged ones with their carriers given to the crystal, at the band's edge or self-trapped. Each charge has the lowest sites, shape and spin that were found for it, so a level may join states on unlike sites. Levels are thermodynamic. Stable charges, structures and unlabelled values are HSE06's. A level at or just beyond an edge is of a localised state, and may lie inside the real gap, above all where HSE06's is too narrow. Another functional's values are for the same charges, from its own valence band, and may lie outside its own gap. They're left out where no such state was obtained in it, or its lowest isn't counted. A state isn't counted if a carrier has over 30% of its weight spread on the far half of the atoms, so shallow, hydrogen-like levels are missing, and such a donor or acceptor shows as charged across the gap. Nor is one in which the host breaks down at an extreme charge, by joining its anions with more holes than the parts bring or by further atoms leaving their sites, though most that have a milder charge's shape do count, as do most pairs with v_O at +2. Such states weren't searched in full. A state's energy is its cell's less the perfect cell's, with its electrons exchanged at the valence band's top and no reservoir for its atoms. Its nearest atoms are in Å from its middle. An atom's moment is the spin in its share of the cell, which can be a neighbour's dangling bond's. A small v is a vacancy.", "notes_with_values_in_HSE06_unless_they_name_another_method": ["Some of these results are doubtful; see the notes after them."], "band_gap_eV": {"HSE06": 5.69, "PBE0": 6.45, "r2SCAN": 4.59}, "binding_energies": {"at_fixed_charge": [{"reaction": "Lu_Hf(0) + Li_i(+1) → Lu_Hf–Li_i(+1)", "binding_eV": {"HSE06": 0.07, "PBE0": 0.07}}, {"reaction": "Lu_Hf(-1) + Li_i(+1) → Lu_Hf–Li_i(0)", "binding_eV": {"HSE06": 0.29, "PBE0": 0.29, "r2SCAN": 0.29, "r2SCAN_in_the_large_cell": 0.3}}, {"reaction": "Lu_Hf(-1) + Li_i(0) → Lu_Hf–Li_i(-1)", "binding_eV": {"HSE06": 0.15, "PBE0": 0.16, "r2SCAN": 0.15, "r2SCAN_in_the_large_cell": 0.16}}, {"reaction": "Lu_Hf(-1) + Li_i(-1) → Lu_Hf–Li_i(-2)", "binding_eV": {"HSE06": -0.03, "PBE0": -0.03, "r2SCAN": -0.04, "r2SCAN_in_the_large_cell": -0.03}}], "by_fermi_level_in_HSE06": [{"fermi_level": "the host's own trapped hole's", "reaction": "Lu_Hf(+1) + Li_i(+1) + e⁻ → Lu_Hf–Li_i(+1)", "doubt": "Undecided, since in HSE06 it would move by -0.8 eV with the rearranged states that aren't counted.", "binding_eV": {"HSE06": -0.06}}, {"fermi_level": "mid-gap", "reaction": "Lu_Hf(-1) + Li_i(+1) → Lu_Hf–Li_i(0)", "binding_eV": {"HSE06": 0.29}}, {"fermi_level": "the conduction band's bottom", "reaction": "Lu_Hf(-1) + Li_i(-1) → Lu_Hf–Li_i(-2)", "binding_eV": {"HSE06": -0.03}}], "between_neutral_defects_in_HSE06": {"binding_eV": {"HSE06": 5.23}, "with_their_carriers_in_the_crystal": []}}, "stable_charges_in_HSE06": [1, 0, -1, -2], "charge_transition_levels": [{"transition": "(+1/0)", "above_valence_band_eV": {"HSE06": 0.26, "PBE0": 0.64}, "below_conduction_band_in_HSE06_eV": 5.43}, {"transition": "(0/-1)", "above_valence_band_eV": {"HSE06": 5.57, "PBE0": 5.97, "r2SCAN": 4.72, "r2SCAN_in_the_large_cell": 4.72}, "below_conduction_band_in_HSE06_eV": 0.12}, {"transition": "(-1/-2)", "above_valence_band_eV": {"HSE06": 5.6, "PBE0": 6.0, "r2SCAN": 4.84, "r2SCAN_in_the_large_cell": 4.82}, "below_conduction_band_in_HSE06_eV": 0.09}], "parts_alone": {"Lu_Hf": {"stable_charges_in_HSE06": [1, 0, -1], "charge_transition_levels": [{"transition": "(+1/0)", "above_valence_band_eV": {"HSE06": 0.24, "PBE0": 0.62}, "below_conduction_band_in_HSE06_eV": 5.45}, {"transition": "(0/-1)", "above_valence_band_eV": {"HSE06": 0.49, "PBE0": 0.87}, "below_conduction_band_in_HSE06_eV": 5.2}]}, "Li_i": {"stable_charges_in_HSE06": [1, -1], "charge_transition_levels": [{"transition": "(+1/-1)", "above_valence_band_eV": {"HSE06": 5.42, "PBE0": 5.82, "r2SCAN": 4.61, "r2SCAN_in_the_large_cell": 4.6}, "below_conduction_band_in_HSE06_eV": 0.27}], "levels_of_metastable_charges_between": [{"transition": "(+1/0)", "above_valence_band_eV": {"HSE06": 5.43, "PBE0": 5.83, "r2SCAN": 4.58, "r2SCAN_in_the_large_cell": 4.58}, "below_conduction_band_in_HSE06_eV": 0.26}, {"transition": "(0/-1)", "above_valence_band_eV": {"HSE06": 5.41, "PBE0": 5.81, "r2SCAN": 4.65, "r2SCAN_in_the_large_cell": 4.63}, "below_conduction_band_in_HSE06_eV": 0.28}]}}, "states": [{"method": "HSE06", "charge": 1, "stable_for_fermi_levels_eV": [0.0, 0.26], "net_spin_μB": 1, "structure": "One Li lies between the sites, with 5 O at 1.79 to 2.31 Å, 2 Hf at 2.48 to 2.75 Å and 1 Lu at 2.60 Å. One Lu lies on a 7-fold site of Hf, with 7 O at 2.17 to 2.31 Å and 1 Li at 2.60 Å. Those two atoms are 2.60 Å apart. Its largest moments, in μB, are 0.78 on O.", "energy_eV": {"HSE06": 784.139}, "of_which_Kumagai_Oba_correction_eV": 0.092, "nearest_atoms": ["Li -1.17 0.08 0.56", "Lu 1.17 -0.08 -0.56", "O -0.18 1.51 0.14", "O -0.80 -1.08 -0.81", "O -2.88 0.96 1.10", "O 1.73 -1.55 0.93", "O 2.65 1.17 -1.62", "O 2.18 -1.62 -1.78", "O 2.20 1.06 1.12", "O -1.12 -1.87 1.75", "O -0.61 0.61 2.73", "O 0.21 0.67 -2.52", "Hf -2.39 -0.49 2.64", "O -2.52 1.09 -1.50", "Hf -1.88 2.64 -0.12", "O -3.46 -1.51 0.91", "Hf -1.90 -2.65 -0.09"], "next_state_found": {"method": "HSE06", "higher_by_eV": {"HSE06": 0.1}, "net_spin_μB": 1, "structure": "One Li lies between the sites, with 5 O at 1.80 to 2.32 Å, 2 Hf at 2.53 to 2.76 Å and 1 Lu at 2.62 Å. One Lu lies on a 7-fold site of Hf, with 7 O at 2.20 to 2.31 Å and 1 Li at 2.62 Å. Those two atoms are 2.62 Å apart. Its largest moments, in μB, are 0.76 on O and 0.11 on O."}}, {"method": "HSE06", "charge": 0, "stable_for_fermi_levels_eV": [0.26, 5.57], "net_spin_μB": 0, "structure": "One Li lies between the sites, with 5 O at 1.79 to 2.20 Å, 2 Hf at 2.45 to 2.82 Å and 1 Lu at 2.58 Å. One Lu lies on a 7-fold site of Hf, with 7 O at 2.19 to 2.31 Å and 1 Li at 2.58 Å. Those two atoms are 2.58 Å apart.", "energy_eV": {"HSE06": 784.398}, "of_which_Kumagai_Oba_correction_eV": 0, "nearest_atoms": ["Li -1.12 0.04 0.65", "Lu 1.12 -0.04 -0.65", "O -0.22 1.52 0.16", "O -0.84 -1.05 -0.81", "O -2.93 0.95 1.07", "O -0.66 0.59 2.70", "O 2.66 1.16 -1.64", "O -1.18 -1.87 1.72", "O 1.68 -1.54 0.88", "O 0.23 0.64 -2.57", "O 2.15 -1.64 -1.82", "O 2.16 1.06 1.09", "Hf -2.46 -0.51 2.61", "Hf -1.92 2.62 -0.15", "O -2.58 1.11 -1.54", "O -3.52 -1.52 0.88", "Hf -1.95 -2.64 -0.14"], "next_state_found": {"method": "HSE06", "higher_by_eV": {"HSE06": 0.03}, "net_spin_μB": 0, "structure": "One Li lies between the sites, with 5 O at 1.83 to 2.18 Å, 1 Lu at 2.40 Å and 1 Hf at 2.59 Å. One Lu lies on a 7-fold site of Hf, with 7 O at 2.16 to 2.34 Å and 1 Li at 2.40 Å. Those two atoms are 2.40 Å apart."}}, {"method": "HSE06", "charge": -1, "stable_for_fermi_levels_eV": [5.57, 5.6], "net_spin_μB": 1, "structure": "One Li lies between the sites, with 5 O at 1.82 to 2.13 Å, 1 Hf at 2.45 Å and 1 Lu at 2.58 Å. One Lu lies on a 7-fold site of Hf, with 7 O at 2.19 to 2.31 Å and 1 Li at 2.58 Å. Those two atoms are 2.58 Å apart. Its largest moments, in μB, are 0.29 on Hf.", "energy_eV": {"HSE06": 789.963}, "of_which_Kumagai_Oba_correction_eV": 0.052, "nearest_atoms": ["Li -1.09 0.02 0.70", "Lu 1.09 -0.02 -0.70", "O -0.25 1.53 0.12", "O -0.87 -1.02 -0.87", "O -1.13 -1.83 1.62", "O -0.68 0.59 2.66", "O -2.97 0.97 1.02", "O 2.63 1.18 -1.68", "O 0.21 0.66 -2.62", "O 1.67 -1.52 0.83", "O 2.12 -1.61 -1.88", "O 2.13 1.08 1.05", "Hf -2.53 -0.58 2.60", "Hf -1.95 2.63 -0.18", "O -3.55 -1.50 0.80", "Hf -1.96 -2.61 -0.19", "Hf 0.51 2.15 1.99", "O -2.60 1.14 -1.60"], "next_state_found": {"method": "HSE06", "higher_by_eV": {"HSE06": 0.05}, "net_spin_μB": 1, "structure": "One Lu lies on a 7-fold site of Hf, with 7 O at 2.14 to 2.41 Å. One Li lies between the sites, with 4 O at 1.80 to 2.01 Å and 5 Hf at 2.54 to 2.79 Å. Those two atoms are 4.35 Å apart. Its largest moments, in μB, are 0.22 on Hf, 0.16 on Li, 0.11 on Hf and 0.10 on Hf."}}, {"method": "HSE06", "charge": -2, "stable_for_fermi_levels_eV": [5.6, 5.69], "net_spin_μB": 0, "structure": "One Lu lies on a 7-fold site of Hf, with 7 O at 2.12 to 2.40 Å. One Li lies between the sites, with 4 O at 1.81 to 2.11 Å and 6 Hf at 2.55 to 2.82 Å. Those two atoms are 4.31 Å apart.", "energy_eV": {"HSE06": 795.561}, "of_which_Kumagai_Oba_correction_eV": 0.287, "nearest_atoms": ["Lu 1.12 0.98 1.56", "Li -1.12 -0.98 -1.56", "O -1.99 -2.29 -0.68", "O -2.39 0.30 -1.73", "O -0.16 -0.11 -0.15", "O 0.40 -0.03 -2.69", "O 2.28 -0.62 0.80", "O 2.94 2.06 1.89", "O 0.42 2.51 0.10", "O 1.88 0.30 3.55", "O -0.52 -0.19 2.61", "O -0.02 2.59 2.80", "Hf -0.64 1.52 -1.47", "Hf -3.67 -1.19 -0.97", "Hf 1.49 -1.25 -1.07", "Hf -0.17 -1.65 -4.01", "Hf -0.61 -3.65 -1.56", "Hf -1.13 -1.61 1.19", "O -1.93 -0.54 -4.32", "O 0.45 -2.73 0.19", "O -1.35 -3.23 -3.46"], "next_state_found": {"method": "HSE06", "higher_by_eV": {"HSE06": 0.05}, "net_spin_μB": 0, "structure": "One Li lies between the sites, with 4 O at 1.79 to 2.10 Å and 6 Hf at 2.55 to 2.80 Å. One Lu lies on a 7-fold site of Hf, with 7 O at 2.15 to 2.32 Å. Those two atoms are 3.51 Å apart."}}, {"method": "HSE06", "charge": -4, "stable_for_fermi_levels_eV": null, "net_spin_μB": 0, "structure": "One Li lies between the sites, with 4 O at 1.81 to 2.09 Å, 5 Hf at 2.58 to 2.80 Å and 1 Lu at 2.80 Å. One Lu lies on a 7-fold site of Hf, with 7 O at 2.13 to 2.32 Å and 1 Li at 2.80 Å. Those two atoms are 2.80 Å apart.", "energy_eV": {"HSE06": 807.607}, "of_which_Kumagai_Oba_correction_eV": 1.213}], "search": {"charges_tried": [-6, -5, -4, -3, -2, -1, 0, 1, 2], "r2SCAN_relaxations_in_the_small_cell": 444, "r2SCAN_relaxations_in_the_main_cell": 40, "HSE06_relaxations": 27}, "host_crystal": {"lattice": "relaxed in r²SCAN", "primitive_cell_Å": ["5.1140 0.0000 -0.0063", "0.0000 5.1815 0.0000", "-0.8642 0.0000 5.2243"], "atoms_Å": ["Hf 0.8923 0.2168 1.5230", "Hf 3.3574 4.9648 3.6950", "Hf 3.7896 2.8075 1.0828", "Hf 0.4602 2.3740 4.1351", "O -0.1845 3.8465 2.7241", "O 4.4343 1.3350 2.4938", "O 4.0022 1.2557 5.1060", "O 0.2476 3.9258 0.1120", "O 1.6318 0.8613 3.4243", "O 2.6180 4.3202 1.7937", "O 2.1859 3.4521 4.4058", "O 2.0639 1.7294 0.8121"], "static_permittivity_in_r2SCAN_xx_yy_zz": [19.8, 18.3, 15.0], "supercells": {"small": {"atoms": 96, "nearest_image_Å": 10.6}, "main": {"atoms": 144, "nearest_image_Å": 12.4, "matrix": [[-1, 2, -1], [1, 2, 1], [2, -1, -1]], "k_point": [0.23, -0.23, -0.208]}, "large": {"atoms": 288, "nearest_image_Å": 15.9}}}, "notes_on_the_results": {"notes_with_values_in_HSE06_unless_they_name_another_method": ["Lu_Hf–Li_i(-1) has more electrons than such parts usually hold, near the conduction band, so some may be the host's own.", "Lu_Hf–Li_i(-2) has more electrons than such parts usually hold, near the conduction band, so some may be the host's own.", "Lu_Hf(+2) has a state in which atoms of the host have joined or left their sites to take the further holes, which isn't counted. It would lie under the less positive charges for a Fermi level below 0.54 eV.", "Li_i(-1) has more electrons than such parts usually hold, near the conduction band, so some may be the host's own.", "In HSE06 the host traps a hole by itself, 0.10 eV from the band's edge, so a further one that a defect holds no more than 0.05 eV deeper isn't counted."]}, "run_times": ["search of many r²SCAN relaxations, four at a time, in the small cell, 12 runs (96 to 97 atoms): 1,628 to 3,377 s each on 16 vCPUs (AMD EPYC).", "r²SCAN relaxation, in the main cell, 41 runs: 79 to 662 s each on 8 vCPUs (AMD EPYC, Intel Xeon).", "HSE06 band edges, in the primitive cell (12 atoms): 17 s on 32 vCPUs (AMD EPYC).", "r²SCAN band edges, in the primitive cell, 2 runs (12 atoms): 8 to 42 s each on 32 vCPUs (AMD EPYC).", "HSE06 relaxation, in the main cell, 28 runs: 7 to 40 s each on one H100.", "r²SCAN relaxation, in the large cell: 94 s on 32 vCPUs (AMD EPYC).", "r²SCAN relaxation, in the large cell, 3 runs: 7 to 14 s each on one H100.", "PBE0 relaxation, in the main cell, 6 runs: 7 to 25 s each on one H100.", "PBE0 band edges, in the primitive cell (12 atoms): 15 s on 32 vCPUs (AMD EPYC)."]}